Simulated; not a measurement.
{"formula": "Na2LaReN4", "space_group": "Pmn2_1", "property": "refractive index and optical absorption", "method": {"name": "r²SCAN by independent particles, moved to HSE06's gap, without excitons, local fields, phonons or spin–orbit coupling", "program": "dft", "known_error": "In our tests on 54 crystals with direct gaps over 1.2 eV, it missed the refractive index measured below the gap by 3% on average, while Abbe numbers were about a quarter too high, and absorption near the edge was often only half the measured."}, "notes": ["If p, d or f levels of Re form a band edge, spin–orbit coupling mixes them, which can brighten a weak or forbidden transition, though not one that parity forbids. r²SCAN misplaces the f levels of La, so the transitions from or to them are unreliable.", "The onsets share the error of HSE06's gap. In our tests on 150 semiconductors to which it gave 1 to 4 eV, HSE06 missed the measured gap by 0.3 eV on average, and was up to about 1 eV too narrow in ionic ones.", "Coordinates of k are in the reciprocal axes of the conventional cell.", "The remaining notes are on the crystal's structure and ground state.", "The gap in r²SCAN is typically 20 to 30% too narrow, by our tests."], "structure": {"cell": {"a": 7.184, "b": 6.731, "c": 5.608}, "sites": [["Na", "4b", 0.2424, 0.1481, 0], ["La", "2a", 0, 0.3728, 0.4927], ["Re", "2a", 0, 0.6826, 0.0234], ["N", "2a", 0, 0.4175, 0.9546], ["N", "2a", 0, 0.6923, 0.3441], ["N", "4b", 0.2122, 0.8018, 0.9183]], "relaxed_in": "r²SCAN", "starting_structure": "a calculated one from the Alexandria database"}, "values": {"refractive_index_at_long_wavelengths": 2.27, "electronic_permittivity": 5.13, "refractive_index_at_589_nm": 2.39, "refractive_index_at_589_nm_by_polarisation": {"along a": 2.52, "along b": 2.29, "along c": 2.35}, "birefringence_at_long_wavelengths": 0.18, "birefringence_at_589_nm": 0.228, "abbe_number": 13, "onset_of_direct_absorption_at_1_per_μm_eV": 3.62, "onset_above_band_gap_eV": 0.06, "onset_of_direct_absorption_at_10_per_μm_eV": 3.74, "direct_absorption_at_589_nm_per_μm": 0, "efficiency_of_an_ideal_solar_cell_0.5_μm_thick_by_direct_absorption_percent": 0.8}, "ground_state": {"method": "r²SCAN", "program": "dft", "energy_above_hull_meV_per_atom": 0, "magnetic_order": "none"}, "notes_on_the_results": {"notes": ["Every transition is moved up by 0.70 eV, which makes the least direct gap 3.58 eV, as in HSE06. The band gap in HSE06 is 3.56 eV, and without phonons nothing is absorbed between the two.", "The transition across r²SCAN's least direct gap, at a point near k = (0, 0.4, 0), is weak: its Kane energy 2|p|²/m is 0.25 eV, as a mean over polarisations (0.00 along a, 0.25 along b and 0.49 along c). The first transition at that point whose mean Kane energy is 1 eV or more lies 1.12 eV higher.", "The polarisations' onsets lie close together: their spread, from where one reaches 1 per μm to where all do, is 0.07 eV.", "Up to 11 eV, the mean ε₂, smoothed by 0.1 eV, has peaks of 7.1 at 4.4 eV, 4.9 at 6.8 eV and 7.7 at 7.6 eV."]}, "run_times": {"this_property": ["HSE06 single point with band energies (16 atoms, 36 k-points, bands at 11 k-points): 34 s on 16 vCPUs (AMD EPYC).", "r²SCAN single point with independent-particle optics (16 atoms, 72 k-points, 36-point k-mesh for the optics, 153 bands, k·p interpolation between the k-points): 1.8 min on 4 vCPUs (Intel Xeon).", "r²SCAN single point with independent-particle optics (16 atoms, 72 k-points, 1 k-point for the optics, 62 empty bands): 57 s on 4 vCPUs (Intel Xeon).", "Together these used 20 vCPU-minutes."]}}